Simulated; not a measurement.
{"formula": "BaLuCuS3", "space_group": "Cmcm", "property": "spin–orbit splittings at the band edges", "method": {"name": "r²SCAN with spin–orbit coupling", "program": "dft", "known_error": "In our tests on 11 semiconductors with no atom heavier than tellurium, r²SCAN's split-off energies were typically 5% under the measured ones (in Carrier and Wei, arXiv:cond-mat/0403409), while its gaps are usually too narrow, and its spin splittings have had only one test against measurement (Sakano et al., arXiv:1205.3005)."}, "notes": ["The bands, and so the gap, were made self-consistent with spin–orbit coupling, with no atom moved.", "The crystal has an inversion, which with time reversal keeps every level twofold, so no band's spins are split.", "Coordinates of k are in the reciprocal axes of the conventional cell.", "The remaining notes are on the crystal's structure and ground state.", "r²SCAN puts Cu's and Ag's filled d levels too high, so such a compound's gap is typically 0.6 to 1.1 eV too narrow, and can close."], "structure": {"cell": {"a": 3.96, "b": 13.504, "c": 10.054}, "sites": [["Ba", "4c", 0, 0.2563, 0.25], ["Lu", "4a", 0, 0, 0], ["Cu", "4c", 0, 0.5328, 0.25], ["S", "4c", 0, 0.9359, 0.25], ["S", "8f", 0, 0.3703, 0.5597]], "relaxed_in": "r²SCAN", "starting_structure": "a calculated one, made by putting other elements into a structure from the Materials Project or the Crystallography Open Database and relaxing it with the learned potential PET-OMat"}, "values": {"r²SCAN_gap_without_the_coupling_eV": 1.37, "r²SCAN_gap_with_the_coupling_eV": 1.37, "valence_top_at": "Γ", "conduction_bottom_at": "zone-boundary point k = (0, 1, 0)", "valence_spin_splitting_meV": 0, "valence_spin_splitting_coefficient_α_eV_Å": 0, "conduction_spin_splitting_meV": 0, "conduction_spin_splitting_coefficient_α_eV_Å": 0}, "ground_state": {"method": "r²SCAN", "program": "dft", "energy_above_hull_meV_per_atom": 0, "magnetic_order": "none"}, "notes_on_the_results": {"notes": ["Without the coupling, the valence edge at Γ has three levels within 183 meV. With it, the second pair of levels there lies 105 meV lower than the first, and the third 183 meV lower. The closest fit to one threefold level has a split-off energy of under 1 meV. That doesn't count as a value, since unrelated levels can fit so small an energy by chance.", "Without the coupling, the conduction edge isn't a threefold level that lies clear of the other bands, so it gets no split-off energy."]}, "run_times": {"this_property": ["r²SCAN+SOC single point with band energies (12 atoms, 48 k-points, with a search for the band edges over many further k-points): 22 s on 16 vCPUs (Intel Xeon)."]}}